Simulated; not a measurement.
{"formula": "LiHoW2O8", "space_group": "P2/c", "property": "Bader charges", "method": {"name": "r²SCAN, with Bader's analysis of the density", "program": "our DFT code", "known_error": "In our tests on ten compounds of lanthanides with 4f in the core, our DFT code's charge on the lanthanide was 0.03 to 0.08 e higher than VASP's, and no other element's differed by more."}, "notes": ["Sites are numbered by element in the order of the structure's list, and are given only where an element's atoms differ by 0.05 e or more.", "A Bader charge is not an oxidation state: in a salt it's usually smaller, and in an alloy it also counts how the atoms share the space.", "Our own script averages the atoms' charges, and gives any maximum of the density on a bond between two like atoms of a non-metal or metalloid to those atoms.", "The values leave out spin–orbit coupling.", "The remaining notes are on the crystal's structure and ground state.", "Ho is calculated as trivalent, with its 4f electrons held in the core, so their moment and levels are left out. Its PAW file is pslibrary's, regenerated with an added f projector that was set by agreement with VASP.", "The gap in r²SCAN is usually too narrow, but the 4f levels that are left out, above all Pr's and Tb's, can really lie inside a wide gap, and make the real one narrower still.", "The ground state's values with spin–orbit coupling are our DFT code's without it, plus the changes that VASP finds in r²SCAN, since our DFT code can't add it with our PAW files that hold 4f electrons in the core."], "structure": {"cell": {"a": 4.976, "b": 5.842, "c": 10.849, "beta": 113.82}, "sites": [["Li", "2e", 0, 0.2615, 0.25], ["Ho", "2f", 0.5, 0.6925, 0.25], ["W", "4g", 0.2658, 0.1813, 0.0176], ["O", "4g", 0.1483, 0.1085, 0.5955], ["O", "4g", 0.2268, 0.373, 0.1364], ["O", "4g", 0.2867, 0.3692, 0.8919], ["O", "4g", 0.3527, 0.0864, 0.3863]], "relaxed_in": "r²SCAN", "starting_structure": "a calculated one from the Materials Project"}, "values": {"mean_charges_e": {"Li": 0.92, "Ho": 2.3, "W": 3.1, "O": -1.18}, "charges_of_unlike_sites_e": {"O1": -1.26, "O2": -1.13, "O3": -1.12, "O4": -1.2}, "mean_basin_volumes_Å3": {"Li": 3.4, "Ho": 12.9, "W": 9.0, "O": 13.7}}, "ground_state": {"method": "r²SCAN", "program": "our DFT code", "energy_above_hull_meV_per_atom": 0, "magnetic_order_without_4f_moments": "none"}, "run_times": {"this_property": ["Our DFT code, r²SCAN single point with Bader charges (24 atoms, 140 k-points): 18 s on 16 vCPUs (AMD EPYC)."]}}